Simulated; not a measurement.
{"formula": "Cs2GdTbTe4", "space_group": "P-3m1", "property": "refractive index and optical absorption", "method": {"name": "r²SCAN+rVV10 by independent particles, moved to HSE06's gap, without excitons, local fields, phonons or spin–orbit coupling", "program": "our DFT code", "known_error": "We have no test on magnets or with 4f electrons held in the core, and in our tests on 54 other crystals with direct gaps over 1.2 eV, it missed the refractive index measured below the gap by 3% on average."}, "notes": ["Spin–orbit coupling, which is left out, may change the gap and this spectrum.", "Spin–orbit coupling, which is left out, may lower the onsets.", "The onsets share the error of HSE06's gap. In our tests on six semiconductors with 4f electrons in the core, HSE06's gap was narrower than the measured one, mostly an edge of absorption, by 0.35 eV on average and by up to 0.6.", "The remaining notes are on the crystal's structure and ground state.", "Tb is calculated as trivalent, with its 4f electrons held in the core, so their moment and levels are left out. Its PAW file is pslibrary's, regenerated with an added f projector that was set by agreement with VASP.", "The gap in r²SCAN+rVV10 is typically 20 to 30% too narrow, by our tests.", "r²SCAN+rVV10 can choose the wrong magnetic order, or give one to a crystal that really has none."], "caution": "Some of these results are doubtful; see the notes after them.", "values": {"refractive_index_at_long_wavelengths": 2.49, "electronic_permittivity": 6.19, "refractive_index_at_589_nm": 2.81, "refractive_index_at_589_nm_by_polarisation": {"across c": 2.88, "along c": 2.66}, "birefringence_at_long_wavelengths": 0.113, "birefringence_at_589_nm": 0.245, "abbe_number": null, "onset_of_direct_absorption_at_1_per_μm_eV": 2.53, "onset_above_band_gap_eV": 0.58, "onset_of_direct_absorption_at_10_per_μm_eV": 2.79, "direct_absorption_at_589_nm_per_μm": 0.17, "efficiency_of_an_ideal_solar_cell_0.5_μm_thick_by_direct_absorption_percent": 12.1}, "structure": {"cell": {"a": 4.521, "c": 17.7}, "sites": [["Cs", "2d", "1/3", "2/3", 0.2507], ["Gd", "1a", 0, 0, 0], ["Tb", "1b", 0, 0, 0.5], ["Te", "2d", "1/3", "2/3", 0.5958], ["Te", "2d", "1/3", "2/3", 0.903]], "relaxed_in": "r²SCAN+rVV10", "starting_structure": "a calculated one from the Open Quantum Materials Database"}, "ground_state": {"method": "r²SCAN+rVV10", "program": "our DFT code", "energy_above_hull_meV_per_atom": 0, "magnetic_order_without_the_4f_moments_of_Tb": "antiferromagnetic"}, "notes_on_the_results": {"notes": ["Every transition is moved up by 0.36 eV, which makes the least direct gap 1.94 eV, as in HSE06. That is also its band gap.", "The transition across r²SCAN+rVV10's least direct gap is forbidden or nearly so: its Kane energy 2|p|²/m is under 0.01 eV. The first transition at that point whose mean Kane energy is 1 eV or more lies 0.78 eV higher.", "Direct absorption that is under 1 per μm, but can still matter in a thick piece, begins at the least direct gap of 1.94 eV.", "Some polarisation reaches 1 per μm at 2.29 eV, and at 2.68 eV all of them do, a spread of 0.39 eV. By axis, it is first reached at 2.46 eV across c and 2.68 eV along c.", "Up to 9 eV, the mean ε₂, smoothed by 0.1 eV, has peaks of 9.6 at 3.2 eV and 9.0 at 5.2 eV.", "Light of 589 nm lies above the direct gap, so the index there is the real part of a complex one, which we haven't tested and which can change fast with the wavelength. The mean index rises by 0.4333 from 656 to 486 nm, for an Abbe number of 4.2, which doesn't count, since the crystal absorbs at or near those wavelengths.", "Sunlight (AM1.5G) offers 15.9 mA/cm² above the band gap of 1.94 eV, of which a film 500 nm thick on a mirror, with no reflection at its front, absorbs 8.1. With only the radiative loss of a perfect absorber with that gap, a film's efficiency would be 12.1%.", "In a magnet one shift for all transitions is crude, and those within an ion's own shell, which colour many such crystals, are missing. If p, d or f levels of Te form a band edge, spin–orbit coupling mixes them, which can brighten a weak or forbidden transition, though not one that parity forbids, and can shrink the spread between polarisations. The 4f electrons of Tb are held in the core, so every transition from or to them is missing, and the real crystal can absorb light below these onsets. r²SCAN+rVV10 misplaces the f levels of Gd, so the transitions from or to them are unreliable.", "The order of its spins splits polarisations that the given structure makes alike, so the spread of the onsets is unsure, and the birefringence may owe something to that order."]}, "run_times": {"this_property": ["Our DFT code, HSE06 single point with band energies (16 atoms, 18 k-points, bands at 8 k-points, spin-polarised): 10 min on 32 vCPUs (AMD EPYC).", "Our DFT code, PBEsol+U single point (16 atoms, 6 k-points, spin-polarised): 41 s on 4 vCPUs (Intel Xeon).", "Our DFT code, HSE06 single point (16 atoms, 18 k-points, spin-polarised): 4.5 min on 32 vCPUs (AMD EPYC).", "Our DFT code, r²SCAN+rVV10 single point with independent-particle optics (16 atoms, 96 k-points, 250 bands, k·p interpolation between the k-points, spin-polarised): 5.2 min on 16 vCPUs (Intel Xeon).", "Our DFT code, r²SCAN+rVV10 single point with independent-particle optics (16 atoms, 96 k-points, 1 k-point for the optics, 69 empty bands, spin-polarised): 5.2 min on 16 vCPUs (Intel Xeon).", "Together these used 11 vCPU-hours."]}}